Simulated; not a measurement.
{"formula": "CaCo12O19", "space_group": "P6_3/mmc", "property": "Bader charges", "method": {"name": "r²SCAN+U (U = 2.3 eV on Co), with Bader's analysis of the density", "program": "our DFT code", "known_error": "In our tests on over 100 crystals, our DFT code's and VASP's mean charges of an element differed by 0.01 e in the median, and by about 0.3 e at most, in perchlorates, where our DFT code's match a calculation with all the electrons."}, "notes": ["Sites are numbered by element in the order of the structure's list, and are given only where an element's atoms differ by 0.05 e or more.", "A Bader charge is not an oxidation state: in a salt it's usually smaller, and in an alloy it also counts how the atoms share the space.", "Our own script averages the atoms' charges, and gives any maximum of the density on a bond between two like atoms of a non-metal or metalloid to those atoms.", "The remaining notes are on the crystal's structure and ground state.", "In our tests on oxides, the gap in r²SCAN with a U missed measured ones by 0.5 eV on average, and was about as often too wide as too narrow.", "r²SCAN+U can choose the wrong magnetic order, or give one to a crystal that really has none."], "structure": {"cell": {"a": 5.649, "c": 21.484}, "sites": [["Ca", "2c", "1/3", "2/3", 0.25], ["Co", "2a", 0, 0, 0], ["Co", "2b", 0, 0, 0.25], ["Co", "4f", "1/3", "2/3", 0.5272], ["Co", "4f", "1/3", "2/3", 0.6906], ["Co", "12k", 0.1657, 0.3314, 0.1097], ["O", "4e", 0, 0, 0.1568], ["O", "4f", "1/3", "2/3", 0.0636], ["O", "6h", 0.8122, 0.6244, 0.25], ["O", "12k", 0.148, 0.296, 0.5577], ["O", "12k", 0.4907, 0.9814, 0.1563]], "relaxed_in": "r²SCAN+U (U = 2.3 eV on Co)", "starting_structure": "a calculated one from the Open Quantum Materials Database"}, "values": {"mean_charges_e": {"Ca": 1.65, "Co": 1.53, "O": -1.05}, "charges_of_unlike_sites_e": {"Co1": 1.5, "Co2": 1.53, "Co3": 1.39, "Co4": 1.66, "Co5": 1.53, "O1": -1.01, "O2": -1.09, "O3": -1.02, "O4": -1.09, "O5": -1.03}, "mean_basin_volumes_Å3": {"Ca": 11.9, "Co": 7.7, "O": 10.1}}, "ground_state": {"method": "r²SCAN+U", "program": "our DFT code", "energy_above_hull_meV_per_atom": 42, "magnetic_order": "antiferromagnetic"}, "run_times": {"this_property": ["Our DFT code, r²SCAN+U single point with Bader charges (64 atoms, 96 k-points, spin-polarised): 9.7 min on 16 vCPUs (Intel Xeon)."]}}